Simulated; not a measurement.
{"formula": "TaNb2Ir", "space_group": "P4_2/mmc", "property": "surface energy and work function", "of": {"face": "(0 0 1)", "terminations": ["half a plane of Ta, with Nb2Ir at 1.29 Å beneath it as cut", "half a plane of Ta, with Nb2Ir at 1.30 Å beneath it as cut"]}, "method": {"name": "r²SCAN on a slab", "program": "dft", "known_error": "In our r²SCAN tests, work functions were 0.2 eV too low on average and up to 0.7 (37 faces of 16 crystals), and five elements' mean surface energies within 21% of measurement; compounds' are untested."}, "notes": ["The surface stress is rough: in our test on one face of a metal, it went from 0.8 to 1.9 N/m with the mesh and the thickness.", "The cut leaves half of one plane on each side, and a face that ends in a whole plane can have very different values.", "The slab's two sides differ, so its energy and stress are their means, and any pair of numbers is in the order of the terminations.", "The slab is bare and stoichiometric. A learned potential (PET-OMat) chose its cut and starting positions, from which r²SCAN relaxed it, with its middle held. A reconstruction may have been missed, and no other thickness was tried.", "The values leave out spin–orbit coupling."], "structure": {"cell": {"a": 5.13, "c": 5.181}, "sites": [["Ta", "2e", 0, 0, 0.25], ["Nb", "4k", 0.2492, 0.5, 0.5], ["Ir", "2c", 0, 0.5, 0]], "relaxed_in": "r²SCAN", "starting_structure": "a calculated one from the Open Quantum Materials Database", "slab": {"atoms": 48, "thickness_A": 15.5, "surface_cell": {"a": 5.13, "b": 10.26, "gamma": 90.0}}}, "values": {"mean_surface_energy_J_per_m2": 2.92, "work_function_eV": [4.17, 4.17], "mean_tensile_surface_stress_averaged_over_directions_N_per_m": 3.2, "outer_atoms_move_out_from_slab_middle_A": [{"Ta": -0.13}, {"Ta": -0.15}]}, "ground_state": {"method": "r²SCAN", "program": "dft", "energy_above_hull_meV_per_atom": 0, "magnetic_order": "none"}, "notes_on_the_results": {"notes": ["The cut breaks 15.2 Nb–Ir (2.89 Å), 15.2 Nb–Nb (3.17 Å), 15.2 Ta–Nb (3.14 Å), 7.6 Ta–Ir (2.87 Å) and 3.8 Ta–Ta (2.59 Å) bonds per nm², for the two new faces together.", "Another cut of this face gives 2.89 J/m², as the mean of its two sides.", "Another cut of this face gives 2.92 J/m²."]}, "run_times": {"this_property": ["The learned potential PET-OMat, first guess at the structure, which DFT may not use (8 atoms): 10 s on 4 vCPUs (AMD EPYC).", "The learned potential PET-OMat, screening and relaxations of candidate slabs, 3 runs (at most 112 atoms): from 36 s (1 face) to 4.0 min (12 faces) on 16 vCPUs, summing to 5.2 min.", "r²SCAN relaxation in a fixed cell, 7 runs (cell with vacuum): from 64 s (24 atoms, 56 k-points, 6 steps) to 3.2 min (48 atoms, 24 k-points, 8 steps) on 16 vCPUs (Intel Xeon), summing to 12 min.", "r²SCAN single point, 11 runs: from 19 s (16 atoms, 832 k-points) to 4.2 min (48 atoms, 66 k-points, cell with vacuum) on 16 vCPUs, summing to 13 min.", "r²SCAN single point, 3 runs (8 atoms): from 51 s (1,573 k-points) to 2.2 min (1,584 k-points) on 4 vCPUs (Intel Xeon), summing to 4.5 min.", "Together these used 8.4 vCPU-hours.", "These runs were for 7 cuts of its faces together."]}}